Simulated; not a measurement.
{"formula": "V3Si", "space_group": "Pm-3n", "property": "surface energy and work function", "of": {"face": "(1 1 0)", "termination": "half a plane of V, with V at 0.83 Å and Si at 1.65 Å beneath it as cut"}, "method": {"name": "r²SCAN on a slab", "program": "dft", "known_error": "In our r²SCAN tests on four faces of Fe and Ni, work functions were 0.25 to 1.0 eV too low, and Fe's mean surface energy matched measurement; other magnets' are untested."}, "notes": ["The slab was started in the crystal's magnetic order, and no other was tried at the face.", "The surface stress is rough: in our test on one face of a metal, it went from 0.8 to 1.9 N/m with the mesh and the thickness.", "The cut leaves half of one plane on each side, and a face that ends in a whole plane can have very different values.", "The cut breaks 45.2 V–V (2.34 to 2.86 Å) and 25.9 V–Si (2.61 Å) bonds per nm², for the two new faces together.", "The slab is bare and stoichiometric. A learned potential (PET-OMat) chose its cut and starting positions, from which r²SCAN relaxed it. A reconstruction may have been missed, and no other thickness was tried."], "caution": "Some of these results are doubtful; see the notes after them.", "structure": {"cell": {"a": 4.677}, "sites": [["V", "6c", 0.25, 0, 0.5], ["Si", "2a", 0, 0, 0]], "relaxed_in": "r²SCAN", "starting_structure": "a measured one from the Crystallography Open Database", "slab": {"atoms": 64, "thickness_A": 13.2, "surface_cell": {"a": 4.68, "b": 13.23, "gamma": 90.0}}}, "values": {"surface_energy_J_per_m2": 2.73, "work_function_eV": 3.94, "tensile_surface_stress_averaged_over_directions_N_per_m": 0.1, "outer_atoms_move_out_from_slab_middle_A": {"V": -0.23}}, "measured": ["Measured on V3Si (A15 (beta-tungsten structure), Pm-3n): work function 4.4 eV ((001) face, previous measurement quoted)."], "ground_state": {"method": "r²SCAN", "program": "dft", "energy_above_hull_meV_per_atom": 0, "magnetic_order": "ferromagnetic", "kind_of_order_is_decided_in_this_method": false}, "notes_on_the_results": {"notes": ["Another cut of this face gives 2.65 J/m², as the mean of its two sides.", "Another cut of this face, which the learned potential puts about as low or lower, wasn't calculated to the end or failed a check.", "The remaining notes are on the crystal's structure and ground state.", "The magnetic order is undecided, since the lowest states are too close to rank with confidence. DFT often gives a metal weak moments that the real one lacks, so this one's may not be real."]}, "run_times": {"this_property": ["The learned potential PET-OMat, first guess at the structure, which DFT may not use (8 atoms): 6 s on 4 vCPUs (AMD EPYC).", "The learned potential PET-OMat, screening and relaxations of candidate slabs, 3 runs (at most 96 atoms): from 41 s (1 face) to 80 s (8 faces) on 16 vCPUs (Intel Xeon), summing to 2.8 min.", "r²SCAN relaxation in a fixed cell, 4 runs (spin-polarised, cell with vacuum): from 5.4 min (24 atoms, 64 k-points, 5 steps) to 22 min (64 atoms, 24 k-points, 5 steps) on 16 vCPUs (AMD EPYC), summing to 55 min.", "r²SCAN relaxation in a fixed cell, 2 runs (spin-polarised, cell with vacuum): 29 min (48 atoms, 36 k-points, 5 steps) and 3.3 h (64 atoms, 24 k-points, 7 steps) on 32 vCPUs (AMD EPYC).", "r²SCAN single point, 9 runs (spin-polarised): from 44 s (16 atoms, 1,134 k-points) to 31 min (64 atoms, 60 k-points, cell with vacuum) on 16 vCPUs, summing to 1.8 h.", "r²SCAN single point, 3 runs (8 atoms, spin-polarised): from 83 s (2,016 k-points) to 3.2 min (1,944 k-points) on 4 vCPUs (AMD EPYC), summing to 7.5 min.", "r²SCAN relaxation in a fixed cell, with its SCF unconverged, 3 runs (spin-polarised, cell with vacuum): from 24 min (64 atoms, 24 k-points) to 47 min (48 atoms, 36 k-points, 3 steps) on 16 vCPUs (AMD EPYC), summing to 1.8 h.", "r²SCAN relaxation in a fixed cell, unfinished (64 atoms, 24 k-points, spin-polarised, cell with vacuum): 5.0 h on 32 vCPUs (AMD EPYC).", "Together these used 356 vCPU-hours.", "These runs were for 7 cuts of its faces together."]}}